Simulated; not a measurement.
{"formula": "Sr2MnGaO5", "space_group": "Ima2", "property": "band gap and magnetic moments under pressure", "method": {"name": "r²SCAN+U (U = 1.7 eV on Mn), from cells of slightly less and more volume with the shape and atoms relaxed, at 0 K", "program": "dft", "known_error": "In our tests of r²SCAN on nine mostly stiff crystals without moments, the gap's dE/d ln V was on average 1.0 eV from the measured one and its dE/dP 7 meV per GPa, though a soft crystal's error per GPa can be many times that, and those tests say nothing of a magnet's slopes."}, "notes": ["The remaining notes are on the crystal's structure and ground state.", "In our tests on oxides, the gap in r²SCAN with a U missed measured ones by 0.5 eV on average, and was about as often too wide as too narrow.", "r²SCAN+U can choose the wrong magnetic order, or give one to a crystal that really has none."], "caution": "The crystal's structure or ground state is in some doubt; see the notes after the results.", "structure": {"cell": {"a": 16.33, "b": 5.498, "c": 5.355}, "sites": [["Sr", "8c", 0.1122, 0.0134, 0], ["Mn", "4a", 0, 0, 0.5027], ["Ga", "4b", 0.25, 0.5695, 0.9601], ["O", "4b", 0.25, 0.6222, 0.6119], ["O", "8c", 0.0049, 0.7484, 0.7517], ["O", "8c", 0.1457, 0.0423, 0.5196]], "relaxed_in": "r²SCAN+U (U = 1.7 eV on Mn)", "starting_structure": "a measured one from the Crystallography Open Database"}, "values": {"gap_slope_with_pressure_meV_per_GPa": 21.2, "gap_slope_with_log_volume_eV": -2.67, "least_direct_gap_slope_with_log_volume_eV": -6.29, "log_moment_slope_with_log_volume": 0.25, "hydrostatic_bulk_modulus_GPa": 126}, "ground_state": {"method": "r²SCAN+U", "program": "dft", "energy_above_hull_meV_per_atom": 0, "band_gap_eV": 1.49, "magnetic_order": "antiferromagnetic"}, "notes_on_the_results": {"notes": ["With 2% less and more volume (steps of 0.02 in ln V), and the shape and atoms relaxed, in the same magnetic order, the pressure changes by +2.64 and −2.40 GPa, which is a bulk modulus of 126 GPa. Each 1% of volume changes a by 0.31%, b by 0.37% and c by 0.32%.", "The r²SCAN+U gap changes by +51 meV when squeezed and by −56 meV when stretched, so dE/d ln V is −2.67 eV and dE/dP is 21.2 meV per GPa.", "The least direct gap changes by +127 meV when squeezed and by −125 meV when stretched, so its dE/d ln V is −6.29 eV and its dE/dP is 49.9 meV per GPa.", "The integral of the spin density's size, which is 0.45 μB per atom, changes by −0.49% when squeezed and by +0.50% when stretched, so d ln m/d ln V is 0.25.", "The remaining notes are on the crystal's structure and ground state.", "Against the structure on which the magnetic orders were first compared, the lowest one's relaxation strains the crystal by up to 2.2% and shifts atoms by up to 0.06 Å."]}, "run_times": {"this_property": ["r²SCAN+U relaxation in a fixed cell, 6 runs (18 atoms, 147 k-points, spin-polarised): from 26 s (1 step) to 71 s (5 steps) on 16 vCPUs (AMD EPYC), summing to 5.0 min.", "r²SCAN+U single point with band energies, 3 runs (18 atoms, 147 k-points, bands at 28 k-points, spin-polarised): 20 to 28 s each on 16 vCPUs (AMD EPYC), summing to 74 s.", "Together these used 99 vCPU-minutes."]}}